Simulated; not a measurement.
{"formula": "MgRh2Sn", "space_group": "Fm-3m", "property": "optical response and colour of a metal", "method": {"name": "r²SCAN", "program": "dft", "known_error": "In our tests on 21 metals, its reflectance near 633 nm missed the measured one by 4 percentage points in the median, but by 19 to 28 in copper, TiN and AuAl₂, and in an earlier test by 38 in VN."}, "notes": ["The spectrum is that of independent particles, without local fields or spin–orbit coupling. The free electrons' damping isn't calculated, but taken as 0.1 eV. The transitions between bands are smeared by 0.1 eV, and their lifetimes, which would smooth peaks and dips, are left out.", "A reflectance is a flat surface's at normal incidence, and the colour is that of its mirror reflection in daylight. They and ε are means over polarisations. The film is free-standing and has that mean ε, and the sunlight is AM1.5G. The sphere is far smaller than the wavelength, and a value for a range is a mean over photon energy. The dip is the lowest clear local minimum from 390 to 750 nm, and its place is only rough.", "The lowest plasmon is taken as the first energy at which ε₁ rises through zero with an ε₂ under 2, or under 5 if that zero is sharp. The strongest peak of energy loss can lie far higher. Over 8 eV ε₁ often grazes zero, so the plasmon can be many eV wide, and another zero could have counted. Its energy hasn't been tested against measurement."], "values": {"unscreened_plasma_energy_of_free_electrons_eV": 4.7, "lowest_plasmon_eV": 18.25, "interband_onset_eV": null, "reflectance_percent": {"450 nm": 43, "550 nm": 52, "633 nm": 47, "650 nm": 47}, "permittivity_at_633_nm": {"ε1": 2.5, "ε2": 16}, "dip_in_reflectance": {"wavelength_nm": 650, "reflectance_percent": 47}, "interband_ε2": {"0.5 eV": 18, "0.75 eV": 25, "1 eV": 22, "1.25 eV": 20, "1.5 eV": 17, "2 eV": 16, "3 eV": 11, "5 eV": 6.9}, "colour_CIELAB": {"L*": 76, "a*": -4, "b*": 8, "C*": 9}, "sunlight_absorbed_by_an_opaque_piece_percent": 47, "daylight_through_a_10_nm_film_percent": 29, "absorption_of_a_small_sphere_in_water_um2_per_um3": {"400 to 700 nm": 18, "700 to 1350 nm": 7.4}, "mean_interband_ε2_from_800_to_2500_nm": 21}, "structure": {"cell": {"a": 6.284}, "sites": [["Mg", "4a", 0, 0, 0], ["Rh", "8c", 0.25, 0.25, 0.25], ["Sn", "4b", 0.5, 0.5, 0.5]], "relaxed_in": "r²SCAN", "starting_structure": "a calculated one from the Open Quantum Materials Database"}, "ground_state": {"method": "r²SCAN", "program": "dft", "energy_above_hull_meV_per_atom": 0, "magnetic_order": "none"}, "notes_on_the_results": {"notes": ["The mean ε₁ first rises through zero at 1.52 eV, but with an ε₂ of 17 that is too damped to count as a plasmon. The lowest zero that is sharp, or has little loss, is the plasmon at 18.25 eV.", "Up to 8 eV, the mean ε₂ of the transitions between bands has local peaks of 25 at 0.8 eV and 12 at 4.7 eV. It is already over 1 at 0.3 eV, the lowest energy that is looked at, so no onset is given. A clear window, in which it stays under 1 just above the plasmon, is looked for only where the plasmon lies under 5 eV.", "Between 0.5 and 5 eV, a small sphere of it in water absorbs with its most prominent peak at 4.12 eV, where its cross-section for each volume is 49 μm² per μm³ and ε is 0.56 + 6.5i. By 5 eV that cross-section has risen further, to 64. The sphere's plasmon needs ε₁ near −3.5 and a small ε₂."]}, "run_times": {"this_property": ["r²SCAN single point with independent-particle optics (4 atoms, 1,024 k-points, 30 empty bands): 94 s on 4 vCPUs (AMD EPYC)."]}}